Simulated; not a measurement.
{"formula": "Sr3Ag2Al9", "space_group": "Immm", "property": "electric field gradients and quadrupole couplings", "method": {"name": "r²SCAN", "program": "dft", "known_error": "In our tests on 74 crystals, 83 quadrupole couplings of various elements lay typically 10% from the measured ones, and within 25% four times in five, though small ones can be far off."}, "notes": ["The gradients are for atoms at rest. Vzz is the tensor's principal value of largest size. A coupling is the size of eQVzz/h, for the isotope's tabulated quadrupole moment Q (Stone, IAEA, INDC(NDS)-0833, 2021). A site's number counts its element's sites in the structure's order."], "caution": "Some of these results are doubtful; see the notes after them.", "structure": {"cell": {"a": 4.541, "b": 10.059, "c": 13.256}, "sites": [["Sr", "2a", 0, 0, 0], ["Sr", "4i", 0, 0, 0.3012], ["Ag", "4h", 0, 0.1961, 0.5], ["Al", "2d", 0.5, 0, 0.5], ["Al", "8l", 0, 0.2797, 0.1387], ["Al", "8l", 0, 0.3628, 0.3406]], "relaxed_in": "r²SCAN", "starting_structure": "a calculated one from the Alexandria database"}, "values": {"sites": {"Sr1": {"Vzz_1e21_V_per_m2": -2.42, "asymmetry": 0.02, "isotope": "87Sr", "quadrupole_coupling_size_MHz": 17.8, "highest_NQR_line_MHz": 2.97}, "Sr2": {"Vzz_1e21_V_per_m2": 1.53, "asymmetry": 0.36, "isotope": "87Sr", "quadrupole_coupling_size_MHz": 11.3, "highest_NQR_line_MHz": 1.87}, "Ag": {"Vzz_1e21_V_per_m2": -2.56, "asymmetry": 0.88}, "Al1": {"Vzz_1e21_V_per_m2": -0.91, "asymmetry": 0.25, "Vzz_axis": "along c", "isotope": "27Al", "quadrupole_coupling_size_MHz": 3.22, "highest_NQR_line_MHz": 0.954}, "Al2": {"Vzz_1e21_V_per_m2": 1.96, "asymmetry": 0.84, "Vzz_axis": "at 78° to its shortest bond (to Al)", "isotope": "27Al", "quadrupole_coupling_size_MHz": 6.94, "highest_NQR_line_MHz": 1.88}, "Al3": {"Vzz_1e21_V_per_m2": 0.68, "asymmetry": 0.62, "Vzz_axis": "at 70° to its shortest bond (to Ag)", "isotope": "27Al", "quadrupole_coupling_size_MHz": 2.4, "highest_NQR_line_MHz": 0.678}}}, "ground_state": {"method": "r²SCAN", "program": "dft", "energy_above_hull_meV_per_atom": 55, "magnetic_order": "none"}, "notes_on_the_results": {"notes": ["By Löwdin's projections, Al1's p orbital along the axis of Vzz holds 0.76 electrons, and the two across it 0.79 each on average; Al2's p orbital along the axis of Vzz holds 0.65 electrons, and the two across it 0.78 each on average; Al3's p orbital along the axis of Vzz holds 0.73 electrons, and the two across it 0.77 each on average. These counts move charge from anions to cations, so they compare only between sites with like neighbours, and to about 0.03 electron. In our tests an imbalance of under 0.2 electron followed the gradient poorly.", "At Sr1, Sr2 and Ag, a coarser mesh of k-points may change the gradient by up to a quarter, or by 0.04 × 10²¹ V/m² where it is small.", "Where the asymmetry is near 1, Vzz's sign and axis say little."]}, "run_times": {"this_property": ["r²SCAN single point with electric field gradients, 2 runs (14 atoms): 7 s (288 k-points) and 16 s (675 k-points) on 16 vCPUs (AMD EPYC).", "r²SCAN single point (14 atoms, 288 k-points): 10 s on 16 vCPUs (AMD EPYC).", "Together these used 8.8 vCPU-minutes."]}}